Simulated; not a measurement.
{"subject": "A step of wet etching: the Si–O bond of Si(CH₃)₂–O in the ring Si(CH₃)₂O(SiH₂O)₂, attacked in water by H₃PO₄, with 3 further water molecules", "context": "The cluster is a free molecule that stands for one site of a low-k organosilicate, with no lattice to hold it. The etchant is met in hot phosphoric acid. Clusters and etchants are crossed systematically, so this needn't be a workable etch, and one step's rate isn't a film's etch rate.", "cluster_smiles": "C[Si:1]1(C)O[SiH2]O[SiH2][O:2]1", "etchant_smiles": "[OH:3]P(O)(O)=O", "numbered_atoms": "1 is the centre, 2 leaves it, and 3 or an atom like it attacks. Protons on N, O, S and halogens are free to move, so the names are of the starting forms.", "total_charge": 0, "method": {"search": "A learned potential (OrbMol-v2), with a correction for the solvent that we fitted to DFT, searched at random for the complexes, intermediates and saddles, with protons passing directly or by way of the other molecules. It kept only paths on which the named etchant breaks the named bond, though a water may bind the centre too, and which leave the cluster's other bonds whole. So an attack by another of the molecules, on another bond or on a capping group may be faster. Most of that search ran on a quicker network that we taught to copy the potential, which then refined the lowest. All structures are closed shells, so no path by way of radicals, or of the solid's own electrons and holes, was searched.", "structures_and_vibrations": "B3LYP-D4 in PySCF, in a C-PCM continuum of water with SMD's radii (but at least 2 Å for metals), then converged the lowest candidates, followed each saddle downhill to both its ends by relaxations in short steps, and gave the vibrations, by differences of its forces. Its basis is def2-SVP on H to F, and def2-TZVP on heavier atoms without the main groups' f functions, with diffuse functions on N, chalcogens and halogens. Every structure, vibration and energy here is from DFT or beyond. ", "energies": "Final energies are single points by PySCF, in the def2-TZVPD basis with density fitting, in SMD's continuum of water at 25 °C, with SMD18's radii for Br and I and at least 2 Å for each metal. Elements past Kr have def2's scalar-relativistic core potentials, and there is no other relativity, no spin–orbit coupling and no counterpoise correction. The second continuum is C-PCM, with 1.2 times the van der Waals radii (1.32 Å for H, and at least 2.4 Å for metals) and no surface tensions. The values in a vacuum are on the same structures. There most ions with two or more negative charges don't bind their last electrons, which only the basis holds in. CCSD(T) is a composite estimate of its basis limit in a vacuum, with ωB97M-V's solvation energy added: Hartree–Fock in quadruple zeta, MP2's correlation extrapolated from triple and quadruple zeta (both by PySCF), and Psi4's DLPNO-CCSD(T) less its local MP2 in triple zeta, with its normal cut-offs, but for a tight one on pairs and looser ones on triples. The bases are jun-cc-pV(n+d)Z for H, B to F and Al to Cl, cc-pwCVnZ for the d block, and aug-cc-pwCVnZ less its highest diffuse shell for the heavier p block, with core potentials from Cu on. The d block's outer cores and the heavier p block's d shells are correlated, and other cores are frozen. On 14 small reactions of ours, the local approximation was 0.014 eV (0.6% of their mean size) from canonical CCSD(T) on average, and at most 0.04 eV (3%), and bound every complex a little too weakly.", "charges_and_bond_orders": "Charges, Wiberg's bond orders (both in intrinsic atomic orbitals) and frontier levels are ωB97M-V's in SMD. Atoms are numbered by their lines in that point's own structure, and angles are in degrees.", "free_energies": "A free energy adds to each method's energy the zero-point and thermal terms of a rigid rotor and harmonic oscillator, with Grimme's free-rotor entropy for soft modes, at 1 mol/L. Each state is the lowest arrangement that was found for it, with no symmetry number or entropy of conformers, so values are for one bond. Changes of conformer and of hydrogen bonds, the moves of protons away from an intermediate's centre or within the reactants' and products' complexes, and a metal's uptake of water are all taken to be fast.", "barriers_and_rates": "The barrier is the largest rise in free energy along the path, from the separate reactants, their complex, or any intermediate that is reached before that rise's top. B3LYP-D4, with estimated thermal terms, judges which minima off the path are so reached. But where such a minimum seemed deep enough to raise the barrier, and its way in lay within about 30 kJ/mol of that top, ωB97M-V at 25 °C settles it for all methods. Every method's barrier is along the path that is lowest by ωB97M-V, which needn't be its own lowest. Rates are Eyring's, with no tunnelling or recrossing. The continuum is that of pure water at 25 °C at every temperature, which is a rough stand-in for a hot or concentrated bath, and its own entropy is counted in the energy. Bringing molecules together costs a gas's entropy here, so a barrier from the separate reactants probably grows too fast with temperature, by roughly 15 kJ/mol in 100 K, and these rates give no reliable activation energy."}, "known_errors": "These calculations missed their check against measurements, in every method. On 31 measured rates of molecules in water, ωB97M-V's barriers are 13 kJ/mol (17%) off on average, which is over a hundredfold in rate. It orders 49 of 53 clearly different pairs of molecules' rates rightly, but its differences are about as far off as the measured ones are large. Against 19 etch rates of Si, Ge and their compounds, each taken as one site's barrier, it's 27 kJ/mol (30%) off, and orders only 16 of 21 clear pairs rightly, so it doesn't predict selectivities. Its 22 activation energies are 30 kJ/mol (51%) too low on average. No molecule tested an oxidation, fluoride's attack on Si, or any bond of Si or Ge but Si–O, and nothing tested HfO₂, ZrO₂, a low-k film or any III–V compound but AlN. For Si–O bonds, ωB97M-V's barriers are 13 kJ/mol (19%) too high on average for four methylsiloxanes with H₃O⁺ and OH⁻, but 30 (30%) too low against six etch rates of silica. In our own tests, three new searches in place of the one, with an earlier and less thorough way of following them up, moved 102 barriers by 4 kJ/mol (6%) on average, 13 of them by over 10, and by at most 26. Converging and vibrating the structures again in a triple-zeta basis on every atom moved 21 smaller cases' barriers by 1.2 kJ/mol (1.4%) on average, and by at most 4. The forces leave out the grid's response. Adding it, on a finer grid, moved 34 structures' free energies by 0.3 kJ/mol on average (0.4% of a typical barrier), and by at most 3.", "separate_reactants": {"about": "The zero of every level is the cluster alone at 1 mol/L, and the etchant together with its waters at 1 mol/L, each in the continuum.", "cluster": {"centre": "Si2", "centre's_charge": 1.73, "centre's_neighbours": [{"atoms": "Si2–O8", "group": "O(Si), which leaves", "length_ang": 1.667, "bond_order": 0.7, "charge": -1.01, "hydrogen_bonds_accepted": 0}, {"atoms": "Si2–C1", "group": "CH₃", "length_ang": 1.846, "bond_order": 0.82, "charge": -0.93, "angle_from_the_leaving_atom": 109}, {"atoms": "Si2–C3", "group": "CH₃", "length_ang": 1.847, "bond_order": 0.82, "charge": -0.93, "angle_from_the_leaving_atom": 109}, {"atoms": "Si2–O4", "group": "O(Si)", "length_ang": 1.668, "bond_order": 0.7, "charge": -1.01, "hydrogen_bonds_accepted": 0, "angle_from_the_leaving_atom": 105}], "highest_filled_eV": -10.246, "lowest_empty_eV": 0.933}, "etchant_with_its_waters": {"molecules": "H₃PO₄ + 3 H₂O", "highest_filled_eV": -11.023, "imaginary_modes_counted_as_real_per_cm": ["14i"]}}, "mechanism": "direct: no adduct of the new group was found to lie on the path", "lowest_path_found": [{"point": "the reactants' complex", "molecules": "Si₃C₂H₁₀O₃ + H₃PO₄ + 3 H₂O", "free_energy_at_25_C_kJ_per_mol": {"ωB97M-V": 29.6, "PBE0-D3(BJ)": 27.2, "r²SCAN-D4": 27.4, "LC-ωPBE-D3(BJ)": 28.1, "ωB97M-V in C-PCM": 35.4}, "energy_without_thermal_terms_by_ωB97M-V_kJ_per_mol": -35.9, "centre": "Si2", "centre's_charge": 1.72, "centre's_neighbours": [{"atoms": "Si2–O8", "group": "O(Si), which leaves", "length_ang": 1.664, "bond_order": 0.71, "charge": -1.0, "hydrogen_bonds_accepted": 0}, {"atoms": "Si2–C1", "group": "CH₃", "length_ang": 1.847, "bond_order": 0.82, "charge": -0.93, "angle_from_the_leaving_atom": 109}, {"atoms": "Si2–C3", "group": "CH₃", "length_ang": 1.844, "bond_order": 0.83, "charge": -0.92, "angle_from_the_leaving_atom": 110}, {"atoms": "Si2–O4", "group": "O(Si)", "length_ang": 1.676, "bond_order": 0.69, "charge": -1.0, "hydrogen_bonds_accepted": 1, "angle_from_the_leaving_atom": 104}]}, {"point": "saddle 1", "what": "Between the two ends of its descents, Si2–O13 forms, Si2–O8 breaks, H30 moves from O16 to O14, H31 moves from O14 to O8 and H34 moves from O12 to O16.", "unstable_mode_per_cm": "270i", "that_mode_mostly_changes": ["O16–H30", "O14–H30"], "free_energy_at_25_C_kJ_per_mol": {"ωB97M-V": 98.5, "PBE0-D3(BJ)": 98.2, "r²SCAN-D4": 93.2, "LC-ωPBE-D3(BJ)": 94.2, "ωB97M-V in C-PCM": 110.2}, "energy_without_thermal_terms_by_ωB97M-V_kJ_per_mol": 37.7, "centre": "Si2", "centre's_charge": 1.62, "centre's_neighbours": [{"atoms": "Si2–O8", "group": "O(Si), which leaves", "length_ang": 1.879, "bond_order": 0.45, "charge": -1.0, "hydrogen_bonds_accepted": 1}, {"atoms": "Si2–C1", "group": "CH₃", "length_ang": 1.867, "bond_order": 0.82, "charge": -0.9, "angle_from_the_leaving_atom": 96}, {"atoms": "Si2–C3", "group": "CH₃", "length_ang": 1.874, "bond_order": 0.83, "charge": -0.89, "angle_from_the_leaving_atom": 92}, {"atoms": "Si2–O4", "group": "O(Si)", "length_ang": 1.69, "bond_order": 0.68, "charge": -1.0, "hydrogen_bonds_accepted": 0, "angle_from_the_leaving_atom": 89}, {"atoms": "Si2–O13", "group": "O(P)", "length_ang": 1.957, "bond_order": 0.38, "charge": -1.0, "hydrogen_bonds_accepted": 0, "angle_from_the_leaving_atom": 172}], "other_changing_bonds": [{"atoms": "O8–H31", "length_ang": 1.573, "bond_order": 0.17}, {"atoms": "O14–H30", "length_ang": 1.146, "bond_order": 0.48}, {"atoms": "O14–H31", "length_ang": 1.025, "bond_order": 0.66}, {"atoms": "O16–H30", "length_ang": 1.285, "bond_order": 0.35}]}, {"point": "the products' complex", "molecules": "Si₃C₂H₁₃PO₇ + 3 H₂O", "free_energy_at_25_C_kJ_per_mol": {"ωB97M-V": 7.5, "PBE0-D3(BJ)": -0.3, "r²SCAN-D4": -0.3, "LC-ωPBE-D3(BJ)": 3.7, "ωB97M-V in C-PCM": 6.6}, "energy_without_thermal_terms_by_ωB97M-V_kJ_per_mol": -55.3, "centre": "Si2", "centre's_charge": 1.72, "centre's_neighbours": [{"atoms": "Si2–O8", "group": "OH(Si), which leaves", "length_ang": 4.696, "bond_order": 0, "charge": -0.91, "hydrogen_bonds_accepted": 1}, {"atoms": "Si2–C1", "group": "CH₃", "length_ang": 1.843, "bond_order": 0.84, "charge": -0.92}, {"atoms": "Si2–C3", "group": "CH₃", "length_ang": 1.843, "bond_order": 0.84, "charge": -0.92}, {"atoms": "Si2–O4", "group": "O(Si)", "length_ang": 1.646, "bond_order": 0.73, "charge": -1.0, "hydrogen_bonds_accepted": 0}, {"atoms": "Si2–O13", "group": "O(P)", "length_ang": 1.687, "bond_order": 0.64, "charge": -0.96, "hydrogen_bonds_accepted": 0}]}], "barrier": {"at_25_C_kJ_per_mol": {"ωB97M-V": 98.5, "PBE0-D3(BJ)": 98.2, "r²SCAN-D4": 93.2, "LC-ωPBE-D3(BJ)": 94.2, "ωB97M-V in C-PCM": 110.2}, "range_over_the_methods_kJ_per_mol": 17.0, "that_range_as_percent_of_ωB97M-V's_barrier": 17, "by_ωB97M-V_it_runs": "from the separate reactants to saddle 1", "its_parts_by_ωB97M-V_kJ_per_mol": {"energy_in_a_vacuum": -12.7, "the_continuum": 50.4, "zero_point_energy": 1.0, "thermal_enthalpy": -2.1, "minus_T_times_entropy": 62.0}, "the_same_rise_by_the_structures'_B3LYP-D4_kJ_per_mol": 103.0}, "rates": [{"celsius": 25, "barrier_by_ωB97M-V_kJ_per_mol": 98.5, "log10_of_the_rate_per_second_with_1_mol_per_L_of_etchant": {"ωB97M-V": -4.5, "PBE0-D3(BJ)": -4.4, "r²SCAN-D4": -3.5, "LC-ωPBE-D3(BJ)": -3.7, "ωB97M-V in C-PCM": -6.5}, "log10_of_the_dilute_rate_constant_from_the_separate_reactants_by_ωB97M-V_L_per_mol_s": -4.5}, {"celsius": 80, "barrier_by_ωB97M-V_kJ_per_mol": 110.1, "log10_of_the_rate_per_second_with_1_mol_per_L_of_etchant": {"ωB97M-V": -3.4, "PBE0-D3(BJ)": -3.4, "r²SCAN-D4": -2.6, "LC-ωPBE-D3(BJ)": -2.8, "ωB97M-V in C-PCM": -5.1}}, {"celsius": 160, "barrier_by_ωB97M-V_kJ_per_mol": 126.8, "log10_of_the_rate_per_second_with_1_mol_per_L_of_etchant": {"ωB97M-V": -2.3, "PBE0-D3(BJ)": -2.3, "r²SCAN-D4": -1.7, "LC-ωPBE-D3(BJ)": -1.8, "ωB97M-V in C-PCM": -3.7}}], "another_path": {"mechanism": "associative: the centre takes a new group, and the bond breaks afterwards", "points": ["the reactants' complex", {"point": "saddle 2", "what": "Between the two ends of its descents, Si2–O13 forms, H30 moves from O16 to O14 and H35 moves from O12 to O16.", "unstable_mode_per_cm": "64i", "that_mode_mostly_changes": ["Si2–O13"], "free_energy_at_25_C_kJ_per_mol": {"ωB97M-V": 102.7, "PBE0-D3(BJ)": 105.2, "r²SCAN-D4": 101.8, "LC-ωPBE-D3(BJ)": 101.5, "ωB97M-V in C-PCM": 115.1}, "energy_without_thermal_terms_by_ωB97M-V_kJ_per_mol": 35.8, "centre": "Si2", "centre's_charge": 1.62, "centre's_neighbours": [{"atoms": "Si2–O8", "group": "O(Si), which leaves", "length_ang": 1.808, "bond_order": 0.52, "charge": -1.0, "hydrogen_bonds_accepted": 1}, {"atoms": "Si2–C1", "group": "CH₃", "length_ang": 1.865, "bond_order": 0.84, "charge": -0.89, "angle_from_the_leaving_atom": 96}, {"atoms": "Si2–C3", "group": "CH₃", "length_ang": 1.864, "bond_order": 0.83, "charge": -0.9, "angle_from_the_leaving_atom": 99}, {"atoms": "Si2–O4", "group": "O(Si)", "length_ang": 1.682, "bond_order": 0.69, "charge": -1.0, "hydrogen_bonds_accepted": 0, "angle_from_the_leaving_atom": 92}, {"atoms": "Si2–O13", "group": "O(P)", "length_ang": 2.157, "bond_order": 0.27, "charge": -1.02, "hydrogen_bonds_accepted": 0, "angle_from_the_leaving_atom": 173}], "other_changing_bonds": [{"atoms": "O14–H30", "length_ang": 1.05, "bond_order": 0.61}, {"atoms": "O16–H30", "length_ang": 1.473, "bond_order": 0.22}]}, {"point": "intermediate 1", "what": "an adduct", "molecules": "Si₃C₂H₁₂PO₇⁻ + H₃O⁺ + 2 H₂O", "free_energy_at_25_C_kJ_per_mol": {"ωB97M-V": 99.4, "PBE0-D3(BJ)": 101.7, "r²SCAN-D4": 98.3, "LC-ωPBE-D3(BJ)": 98.0, "ωB97M-V in C-PCM": 110.2}, "energy_without_thermal_terms_by_ωB97M-V_kJ_per_mol": 34.5, "centre": "Si2", "centre's_charge": 1.62, "centre's_neighbours": [{"atoms": "Si2–O8", "group": "O(Si), which leaves", "length_ang": 1.838, "bond_order": 0.49, "charge": -1.0, "hydrogen_bonds_accepted": 1}, {"atoms": "Si2–C1", "group": "CH₃", "length_ang": 1.869, "bond_order": 0.83, "charge": -0.89, "angle_from_the_leaving_atom": 94}, {"atoms": "Si2–C3", "group": "CH₃", "length_ang": 1.866, "bond_order": 0.82, "charge": -0.9, "angle_from_the_leaving_atom": 97}, {"atoms": "Si2–O4", "group": "O(Si)", "length_ang": 1.687, "bond_order": 0.68, "charge": -1.0, "hydrogen_bonds_accepted": 0, "angle_from_the_leaving_atom": 91}, {"atoms": "Si2–O13", "group": "O(P)", "length_ang": 2.057, "bond_order": 0.32, "charge": -1.0, "hydrogen_bonds_accepted": 0, "angle_from_the_leaving_atom": 174}]}, {"point": "saddle 3", "what": "Between the two ends of its descents, Si2–O8 breaks and H31 moves from O14 to O8.", "unstable_mode_per_cm": "432i", "that_mode_mostly_changes": ["O8–H31", "O14–H31"], "free_energy_at_25_C_kJ_per_mol": {"ωB97M-V": 97.5, "PBE0-D3(BJ)": 98.6, "r²SCAN-D4": 94.4, "LC-ωPBE-D3(BJ)": 95.0, "ωB97M-V in C-PCM": 101.6}, "energy_without_thermal_terms_by_ωB97M-V_kJ_per_mol": 40.4, "note": "By ωB97M-V, with the thermal terms, it lies under a neighbouring minimum, and so is no barrier from that side.", "centre": "Si2", "centre's_charge": 1.63, "centre's_neighbours": [{"atoms": "Si2–O8", "group": "O(Si), which leaves", "length_ang": 2.094, "bond_order": 0.31, "charge": -0.97, "hydrogen_bonds_accepted": 1}, {"atoms": "Si2–C1", "group": "CH₃", "length_ang": 1.865, "bond_order": 0.84, "charge": -0.89, "angle_from_the_leaving_atom": 88}, {"atoms": "Si2–C3", "group": "CH₃", "length_ang": 1.862, "bond_order": 0.83, "charge": -0.9, "angle_from_the_leaving_atom": 91}, {"atoms": "Si2–O4", "group": "O(Si)", "length_ang": 1.675, "bond_order": 0.7, "charge": -1.0, "hydrogen_bonds_accepted": 0, "angle_from_the_leaving_atom": 85}, {"atoms": "Si2–O13", "group": "O(P)", "length_ang": 1.85, "bond_order": 0.46, "charge": -0.98, "hydrogen_bonds_accepted": 0, "angle_from_the_leaving_atom": 173}], "other_changing_bonds": [{"atoms": "O8–H31", "length_ang": 1.312, "bond_order": 0.34}, {"atoms": "O14–H31", "length_ang": 1.136, "bond_order": 0.5}]}, "the products' complex"], "barrier_at_25_C_kJ_per_mol": {"ωB97M-V": 102.7, "PBE0-D3(BJ)": 105.2, "r²SCAN-D4": 101.8, "LC-ωPBE-D3(BJ)": 101.5, "ωB97M-V in C-PCM": 115.1}}, "net_reaction": {"about": "That bond's reaction with the neutral reagent, between separate molecules in the continuum with no explicit water, each at 1 mol/L but for water, which is pure. Against eight measured equilibria, ωB97M-V's net reactions are 28 kJ/mol (109%) too favourable for the four in which HF replaces a borate's OH, and 6 (47%) off on average for the rest.", "smiles": "C[Si]1(C)O[SiH2]O[SiH2]O1 + O=P(O)(O)O >> C[Si](C)(O[SiH2]O[SiH2]O)OP(=O)(O)O", "free_energy_at_25_C_kJ_per_mol": {"ωB97M-V": 3.0, "PBE0-D3(BJ)": -1.9, "r²SCAN-D4": 0.4, "LC-ωPBE-D3(BJ)": -1.1, "CCSD(T)": 5.4, "ωB97M-V in C-PCM": 4.9}, "energy_without_thermal_terms_by_ωB97M-V_kJ_per_mol": -47.3}, "starts_in_the_search": 9283, "series": ["Si(CH₃)₂ in a ring of O and SiH₂, in which what changes is the ring's size", "Si(CH₃)₂–O in the ring Si(CH₃)₂O(SiH₂O)₂ with each etchant"], "structures_ang": {"the separate cluster": ["C -1.811 -0.753 -1.315", "Si -0.518 -0.552 -0.012", "C -0.571 -1.838 1.313", "O 0.989 -0.556 -0.724", "Si 2.221 0.526 -0.805", "O 1.743 1.873 0.025", "Si 0.340 2.256 0.810", "O -0.658 0.959 0.678", "H -1.728 0.039 -2.076", "H -2.819 -0.704 -0.870", "H -1.705 -1.729 -1.816", "H -0.432 -2.843 0.882", "H 0.223 -1.665 2.058", "H -1.544 -1.819 1.831", "H 2.480 0.889 -2.212", "H 3.427 -0.033 -0.163", "H -0.276 3.431 0.163", "H 0.639 2.521 2.232"], "the reactants' complex": ["C -1.419 2.597 3.104", "Si -1.321 1.583 1.564", "C -2.953 1.001 0.932", "O -0.321 0.266 1.838", "Si 1.271 0.009 1.510", "O 1.695 1.016 0.259", "Si 0.916 2.348 -0.366", "O -0.536 2.454 0.382", "O -0.622 -0.744 -1.253", "P -0.510 -1.355 -2.699", "O -1.738 -1.287 -3.520", "O -0.036 -2.848 -2.532", "O 0.652 -0.520 -3.360", "O 2.209 -3.085 -1.246", "O 2.832 -0.467 -1.858", "O -1.636 -2.115 0.721", "H -2.017 3.507 2.932", "H -0.413 2.901 3.437", "H -1.894 2.022 3.915", "H -3.441 0.343 1.669", "H -3.615 1.864 0.753", "H -2.838 0.447 -0.011", "H 2.091 0.354 2.688", "H 1.472 -1.388 1.094", "H 1.722 3.548 -0.066", "H 0.747 2.161 -1.817", "H -1.052 -1.327 -0.549", "H 1.506 -0.468 -2.831", "H 0.824 -2.979 -2.004", "H 2.067 -3.148 -0.289", "H 2.570 -2.179 -1.391", "H 3.674 -0.153 -2.224", "H 2.625 0.115 -1.097", "H -1.339 -1.520 1.435", "H -1.171 -2.952 0.879"], "saddle 1": ["C -2.139 1.322 -0.409", "Si -0.742 0.094 -0.581", "C -0.995 -1.462 -1.595", "O 0.627 0.398 0.362", "Si 1.660 1.622 0.638", "O 1.538 2.693 -0.620", "Si 0.706 2.478 -2.040", "O 0.104 0.959 -2.020", "O -0.044 -0.866 3.125", "P -0.559 -1.752 1.928", "O -1.580 -2.730 2.693", "O 0.568 -2.541 1.338", "O -1.392 -0.910 0.967", "O 2.002 -0.751 -2.464", "O -1.252 1.447 3.410", "O 2.412 -2.071 -0.466", "H -1.823 2.165 0.230", "H -3.020 0.864 0.062", "H -2.435 1.738 -1.384", "H -2.008 -1.847 -1.402", "H -0.881 -1.291 -2.674", "H -0.292 -2.251 -1.291", "H 1.318 2.338 1.885", "H 3.040 1.095 0.706", "H 1.648 2.626 -3.171", "H -0.358 3.502 -2.112", "H -2.119 1.363 3.838", "H -1.977 -3.408 2.119", "H -0.531 0.010 3.244", "H 2.157 -1.367 -1.510", "H 1.232 -0.083 -2.362", "H 1.772 -1.352 -3.193", "H -1.447 1.807 2.529", "H 1.663 -2.179 0.203", "H 3.148 -1.661 0.017"], "the products' complex": ["C 1.418 -2.039 -2.155", "Si 1.559 -0.922 -0.696", "C 2.496 -1.593 0.743", "O 2.179 0.523 -1.181", "Si 2.507 2.038 -0.657", "O 1.775 2.319 0.774", "Si 0.562 2.435 1.867", "O -0.899 2.637 1.133", "O -1.270 0.529 -1.988", "P -1.417 -0.279 -0.663", "O -2.027 -1.627 -1.146", "O -2.201 0.424 0.401", "O 0.018 -0.579 -0.102", "O -1.102 3.066 -1.624", "O -2.433 -3.268 0.772", "O -2.677 -1.241 2.564", "H 2.418 -2.270 -2.555", "H 0.823 -1.572 -2.955", "H 0.934 -2.987 -1.868", "H 2.489 -0.876 1.580", "H 3.543 -1.788 0.462", "H 2.049 -2.538 1.092", "H 3.964 2.177 -0.459", "H 2.006 2.992 -1.668", "H 0.814 3.644 2.675", "H 0.546 1.204 2.684", "H -1.178 1.547 -1.880", "H -2.201 -2.324 -0.404", "H -1.441 1.822 0.942", "H -0.973 3.122 -0.650", "H -0.309 3.464 -2.015", "H -3.258 -3.768 0.673", "H -2.593 -2.627 1.514", "H -3.564 -1.089 2.924", "H -2.559 -0.555 1.867"], "saddle 2": ["C -2.114 0.989 -0.219", "Si -0.271 1.165 -0.448", "C 0.431 2.738 -1.158", "O 0.739 -0.180 -0.489", "Si 2.203 -0.557 0.117", "O 2.573 0.553 1.290", "Si 1.576 1.696 1.958", "O 0.092 1.465 1.298", "O 0.668 -1.399 -3.433", "P -0.773 -0.857 -2.969", "O -1.620 -0.728 -4.332", "O -1.346 -1.915 -2.084", "O -0.674 0.564 -2.479", "O -1.019 -0.725 2.375", "O 0.840 -1.703 3.855", "O -1.291 -2.435 0.542", "H -2.634 1.564 -0.999", "H -2.436 1.357 0.766", "H -2.432 -0.058 -0.321", "H 0.310 3.573 -0.451", "H -0.050 3.007 -2.108", "H 1.510 2.618 -1.353", "H 2.158 -1.907 0.716", "H 3.243 -0.483 -0.931", "H 1.500 1.483 3.419", "H 2.120 3.035 1.646", "H 1.184 -0.757 -3.950", "H -1.802 -1.579 -4.764", "H 1.558 -2.041 3.295", "H -1.152 -1.399 1.580", "H -0.663 0.147 2.015", "H -0.288 -1.118 2.978", "H 1.250 -1.004 4.391", "H -2.109 -2.940 0.665", "H -1.282 -2.168 -0.420"], "intermediate 1": ["C -2.120 0.973 -0.214", "Si -0.278 1.132 -0.490", "C 0.432 2.720 -1.165", "O 0.747 -0.208 -0.484", "Si 2.212 -0.567 0.128", "O 2.579 0.561 1.283", "Si 1.566 1.698 1.941", "O 0.086 1.443 1.285", "O 0.674 -1.375 -3.451", "P -0.762 -0.854 -2.959", "O -1.623 -0.673 -4.303", "O -1.326 -1.931 -2.094", "O -0.658 0.557 -2.428", "O -1.012 -0.711 2.359", "O 0.829 -1.688 3.870", "O -1.293 -2.450 0.542", "H -2.649 1.543 -0.993", "H -2.425 1.352 0.771", "H -2.447 -0.073 -0.303", "H 0.358 3.536 -0.431", "H -0.079 3.026 -2.088", "H 1.500 2.582 -1.408", "H 2.174 -1.909 0.748", "H 3.252 -0.507 -0.921", "H 1.497 1.497 3.404", "H 2.097 3.040 1.620", "H 1.180 -0.723 -3.965", "H -1.814 -1.506 -4.765", "H 1.555 -2.025 3.320", "H -1.148 -1.392 1.579", "H -0.640 0.157 1.985", "H -0.291 -1.104 2.972", "H 1.230 -0.988 4.411", "H -2.119 -2.944 0.664", "H -1.279 -2.188 -0.420"], "saddle 3": ["C -2.102 1.030 0.003", "Si -0.311 1.084 -0.513", "C 0.510 2.728 -0.813", "O 0.657 -0.283 -0.545", "Si 2.145 -0.757 -0.079", "O 2.647 0.231 1.148", "Si 1.736 1.295 2.041", "O 0.192 1.157 1.518", "O 0.440 -0.975 -3.649", "P -0.961 -0.505 -3.048", "O -1.890 -0.154 -4.296", "O -1.572 -1.649 -2.330", "O -0.744 0.808 -2.290", "O -0.923 -0.872 2.311", "O 0.936 -2.203 3.628", "O -1.458 -2.467 0.295", "H -2.662 1.708 -0.661", "H -2.271 1.336 1.043", "H -2.519 0.022 -0.141", "H 1.597 2.602 -0.953", "H 0.355 3.417 0.029", "H 0.112 3.193 -1.728", "H 2.076 -2.152 0.403", "H 3.109 -0.633 -1.193", "H 1.834 0.912 3.468", "H 2.271 2.656 1.831", "H 1.597 -2.522 2.992", "H -1.631 0.641 -4.795", "H 1.426 -1.603 4.213", "H -1.152 -1.449 1.510", "H -0.423 0.088 1.966", "H -0.240 -1.391 2.837", "H 1.004 -0.257 -3.983", "H -2.309 -2.914 0.413", "H -1.473 -2.121 -0.632"]}, "run_times": ["search by a learned potential (OrbMol-v2) plus a model of solvation (35 atoms): 621 s on 32 vCPUs (AMD EPYC).", "convergence of saddles, with the descents to their ends, by B3LYP-D4 in C-PCM water, in PySCF, 3 runs (35 atoms): 1,301 to 2,756 s each on 16 vCPUs (AMD EPYC, Intel Xeon).", "relaxation of the lowest candidates by B3LYP-D4 in C-PCM water, in PySCF, 5 runs (26 to 35 atoms): 85 to 1,679 s each on 16 vCPUs (AMD EPYC, Intel Xeon).", "vibrations by B3LYP-D4 in C-PCM water, in PySCF, 7 runs (26 to 35 atoms): 638 to 1,768 s each on 32 vCPUs (AMD EPYC, Intel Xeon).", "def2-TZVPD single points in PySCF, in four functionals in SMD water, and in ωB97M-V also in C-PCM and a vacuum, 9 runs (26 to 35 atoms): 712 to 2,174 s each on 8 vCPUs (AMD EPYC, Intel Xeon).", "search by a learned potential (OrbMol-v2) plus a model of solvation, 3 runs (17 to 26 atoms): 29 to 428 s each on 16 vCPUs (AMD EPYC, Intel Xeon).", "relaxation of the lowest candidates by B3LYP-D4 in C-PCM water, in PySCF (18 atoms): 38 s on 8 vCPUs (AMD EPYC).", "vibrations by B3LYP-D4 in C-PCM water, in PySCF, 2 runs (17 to 18 atoms): 212 to 244 s each on 16 vCPUs (AMD EPYC).", "relaxation of the lowest candidates by B3LYP-D4 in C-PCM water, in PySCF, 2 runs (8 to 17 atoms): 66 to 276 s each on 4 vCPUs (AMD EPYC).", "search by a learned potential (OrbMol-v2) plus a model of solvation (8 atoms): 161 s on 4 vCPUs (AMD EPYC).", "vibrations by B3LYP-D4 in C-PCM water, in PySCF (8 atoms): 79 s on 4 vCPUs (AMD EPYC).", "def2-TZVPD single points in PySCF, in four functionals in SMD water, and in ωB97M-V also in C-PCM and a vacuum, 3 runs (8 to 18 atoms): 177 to 302 s each on 4 vCPUs (AMD EPYC)."]}